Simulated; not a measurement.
{"formula": "La3MnInS7", "space_group": "P6_3", "property": "lattice thermal conductivity", "of": {"temperature_K": 600}, "method": {"name": "the phonons' Boltzmann equation with three-phonon, four-phonon and isotope scattering but none by spins, and wave-like tunnelling between branches, on forces from r²SCAN", "program": "The DFT code, phono3py 4.13 and FourPhonon 1.3, with our own scripts for the force constants", "known_error": "In our test of r²SCAN near 300 K on 7 crystals with such strongly damped phonons, it was typically a factor of 1.4 from the measured value, and mostly too low. None of those was a metal or a magnet, or held hydrogen."}, "notes": ["The crystal is taken as perfectly ordered, and any mixing of its elements on one kind of site, as in a solid solution, would usually lower the conductivity, and greatly if their masses differ widely.", "The conductivity is a mean over directions, for the perfect lattice as it is at 0 K, whether or not that survives to this temperature.", "The force constants were fitted to the forces in 58 randomly displaced supercells, with Born charges found by perturbation theory with PBEsol+U, on the crystal as relaxed in that, with a U of 3.9 eV on Mn.", "The forces are those of the antiferromagnetic state that was calculated, at 0 K. Heat that the spins carry is left out, and so is their scattering of phonons. That scattering would lower the lattice's part, above all where the spins are disordered. In our test at 300 K, MnF₂, MnO and MnTe, and NiO and Fe₂O₃ with a U, came out at 0.7 to 1.4 times their measured conductivities, but Cr₂O₃ at 3.4 times.", "The strongest bonds set the cubic forces' share, which says little of a loosely held atom.", "The carriers' medians are weighted by the heat that each mode carries, and that of the free path needn't be the product of the other two. These medians follow whichever modes still carry the heat, so more scattering can raise them.", "Branches are counted from the lowest at each wavevector.", "The phonons' mesh has 225 wavevectors, and a listed mode's share of the heat is that of all its equivalent wavevectors together. The modes nearest Γ also stand for the longer waves that the mesh misses, so their shares, and those of the lowest frequencies, depend on the mesh.", "Tunnelling between branches is in the conductivity, and is left out of the shares of the heat and of the medians.", "An element's sites are numbered in the order in which the structure lists them.", "The heat capacity and the diffusivity too are the vibrations' alone.", "Wavevectors q are in the reciprocal axes of the conventional cell.", "The remaining notes are on the crystal's structure and ground state.", "r²SCAN can choose the wrong magnetic order, or give one to a crystal that really has none."], "caution": "Some of these results are doubtful; see the notes after them.", "structure": {"cell": {"a": 10.237, "c": 6.33}, "sites": [["La", "6c", 0.1473, 0.375, 0], ["Mn", "2a", 0, 0, 0.3006], ["In", "2b", "1/3", "2/3", 0.4268], ["S", "2b", "1/3", "2/3", 0.8064], ["S", "6c", 0.0846, 0.5711, 0.2591], ["S", "6c", 0.095, 0.2321, 0.5672]], "relaxed_in": "r²SCAN", "starting_structure": "a guess, made by putting other elements into another crystal's structure, and relaxing or resizing it with learned potentials"}, "values": {"conductivity_W_per_m_K": 0.8, "conductivity_by_axis_W_per_m_K": {"a": 0.7, "b": 0.7, "c": 0.98}, "isotopically_pure_conductivity_W_per_m_K": 0.8, "conductivity_in_100_nm_grains_W_per_m_K": 0.69, "conductivity_by_axis_within_one_100_nm_grain_W_per_m_K": {"a": 0.61, "b": 0.61, "c": 0.83}, "frequency_below_which_heat_is_carried_in_100_nm_grains_cm-1": {"50%": 34, "90%": 82}, "percent_of_heat_by_the_lowest_three_branches_in_100_nm_grains": 76, "lattice_thermal_diffusivity_mm2_per_s": 0.47, "isochoric_heat_capacity_MJ_per_m3_K": 1.7, "heat_carriers": {"median_free_path_nm": 20, "median_speed_km_per_s": 2.2, "median_lifetime_ps": 7.0, "percent_of_heat_capacity_that_carries_half_the_heat": 0.39}, "frequency_below_which_heat_is_carried_cm-1": {"50%": 32, "90%": 72}, "percent_of_heat_by_frequency_cm-1": {"0 to 20": 17, "20 to 40": 47, "40 to 60": 22, "60 to 80": 6, "80 to 100": 2, "100 to 120": 2, "over 120": 5}, "percent_of_heat_by_branch": {"1": 28, "2": 27, "3": 27, "4": 2, "5": 2, "6": 2, "7 to 72": 13}, "modes_that_carry_the_most_heat": [{"branch": 3, "at": "q = (1/5, 0, 0)", "equivalent_wavevectors": 6, "frequency_cm-1": 33, "speed_km_per_s": 3.5, "lifetime_ps": 9.8, "percent_of_heat": 8.6}, {"branch": 3, "at": "q = (1/5, 0, 1/9)", "equivalent_wavevectors": 12, "frequency_cm-1": 41, "speed_km_per_s": 3.5, "lifetime_ps": 6.1, "percent_of_heat": 8.5}, {"branch": 2, "at": "q = (1/5, 0, 0)", "equivalent_wavevectors": 6, "frequency_cm-1": 19, "speed_km_per_s": 2.4, "lifetime_ps": 16, "percent_of_heat": 6.9}, {"branch": 3, "at": "q = (0, 0, 1/9)", "equivalent_wavevectors": 2, "frequency_cm-1": 24, "speed_km_per_s": 4.0, "lifetime_ps": 22, "percent_of_heat": 6.6}, {"branch": 2, "at": "q = (1/5, 0, 1/9)", "equivalent_wavevectors": 12, "frequency_cm-1": 24, "speed_km_per_s": 2.4, "lifetime_ps": 10, "percent_of_heat": 6.5}, {"branch": 1, "at": "q = (1/5, 0, 1/9)", "equivalent_wavevectors": 12, "frequency_cm-1": 20, "speed_km_per_s": 2.0, "lifetime_ps": 13, "percent_of_heat": 5.9}, {"branch": 1, "at": "q = (1/5, 0, 0)", "equivalent_wavevectors": 6, "frequency_cm-1": 19, "speed_km_per_s": 2.4, "lifetime_ps": 13, "percent_of_heat": 5.3}, {"branch": 1, "at": "q = (1/5, 0, 2/9)", "equivalent_wavevectors": 12, "frequency_cm-1": 31, "speed_km_per_s": 2.2, "lifetime_ps": 8.2, "percent_of_heat": 3.7}], "heat_capacity_weighted_anharmonic_linewidth_percent_of_frequency": 6.9, "cubic_forces_at_classical_thermal_displacements_percent_of_harmonic": 27, "four_phonon_percent_of_heat_carrying_phonons_scattering": 10, "tunnelling_percent_of_conductivity": 34}, "ground_state": {"method": "r²SCAN", "program": "dft", "energy_above_hull_meV_per_atom": 0, "magnetic_order": "antiferromagnetic"}, "notes_on_the_results": {"notes": ["The conductivity would be 7% higher without four-phonon scattering, and unchanged in the relaxation-time approximation.", "Our own correction for the longest sound waves, which phono3py's mesh samples poorly, gives 14% of the conductivity.", "The grains' walls are taken to scatter every phonon. The conductivity in grains includes 0.27 W/(m K) of tunnelling, which was calculated again with the walls' scattering added to the modes' widths. The values by axis within one grain include tunnelling.", "Tunnelling isn't calculated again for the mean values without four-phonon scattering and with one isotope of each element, but is held at 0.27 W/(m K).", "By the fitted force constants, the lowest optical mode at Γ is 48 cm⁻¹, moving the atoms mostly perpendicular to c, with 82% of its kinetic energy on La and 15% on S; and the lowest mode of the waves that double the cell, at M, is 38 cm⁻¹, moving the atoms mostly perpendicular to c, with 65% of its kinetic energy on La, 18% on S (11% on S2) and 17% on In. Under 40 cm⁻¹ the fit can be off by tens of cm⁻¹, and can hide a weak instability. A mode can be low because its atoms are heavy, so these shares needn't show which atom is held most loosely.", "At 600 K its phonons are strongly damped. Heat then also shifts their frequencies, which is left out, and can change the value by a third or more.", "A separate calculation of its harmonic spectrum, by frozen waves, found no imaginary mode at its own wavevectors.", "The remaining notes are on the crystal's structure and ground state.", "Without a U, the gap in r²SCAN of a compound with moments on an open d shell can be several times too narrow."]}, "run_times": {"this_property": ["Drawing of randomly displaced supercells: 2 s on 4 vCPUs (AMD EPYC).", "r²SCAN single point, 62 runs (spin-polarised): from 24 s (72 atoms, 3 k-points) to 3.6 min (120 atoms, 12 k-points) on 16 vCPUs (AMD EPYC), summing to 54 min.", "PBEsol+U single point (24 atoms, 36 k-points, spin-polarised): 38 s on 4 vCPUs (AMD EPYC).", "PBEsol+U single point (24 atoms, 96 k-points, spin-polarised): 26 s on 16 vCPUs (AMD EPYC).", "PBEsol+U relaxation (24 atoms, 36 k-points, spin-polarised, 6 steps): 45 s on 16 vCPUs (AMD EPYC).", "PBEsol+U single point with band energies, 3 runs (24 atoms, 96 k-points, spin-polarised): from 44 s (bands at 32 k-points) to 98 s (bands at 134 k-points) on 16 vCPUs (AMD EPYC), summing to 3.9 min.", "PBEsol+U DFPT permittivity and Born charges with their ground state (24 atoms, 45 k-points, further k-points of its own for the field's response, spin-polarised): 2.4 min on 16 vCPUs (AMD EPYC).", "phono3py and FourPhonon, phonon Boltzmann transport with three-phonon scattering and randomly sampled four-phonon processes, after a fit of force constants to given forces (24 atoms, 225 three-phonon q-points): 3.2 min on 16 vCPUs (AMD EPYC).", "Together these used 17 vCPU-hours."]}}